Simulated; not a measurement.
{"formula": "Ba2CoCuN", "space_group": "P4/mmm", "property": "plasma frequency and Fermi velocity", "method": {"name": "r²SCAN", "program": "The DFT code and BoltzTraP2 26.3.1", "known_error": "In our tests on 28 metals, its plasma frequencies missed the measured ones by 13% in the median and were mostly too high, most of all in the magnets Fe and FeSn, at 1.7 and 2.6 times the measured."}, "notes": ["BoltzTraP2 interpolated the bands from 100 irreducible k-points. The sums over the Fermi surface are at 300 K, without spin–orbit coupling. The plasma frequency is Drude's, unscreened. All electrons are taken to have one mean free path λ, which isn't calculated. Correlations that make electrons heavier are left out.", "These are the figures of the magnetic order that is given, and can change much with that order.", "The remaining notes are on the crystal's structure and ground state.", "r²SCAN can give a metal moments that are too large, or that the real one lacks, and can choose the wrong order.", "r²SCAN puts the magnetic metals Cr, Fe and Co too low in energy beside many of their compounds, so this crystal's energy above the hull may be too high."], "structure": {"cell": {"a": 5.723, "c": 3.559}, "sites": [["Ba", "2e", 0, 0.5, 0.5], ["Co", "1a", 0, 0, 0], ["Cu", "1c", 0.5, 0.5, 0], ["N", "1b", 0, 0, 0.5]], "relaxed_in": "r²SCAN", "starting_structure": "a calculated one from the Alexandria database"}, "values": {"plasma_frequency_eV": 3.15, "rms_fermi_velocity_1e5_m_per_s": 4.42, "resistivity_times_mean_free_path_1e-16_ohm_m2": 23.9, "lowest_plasma_frequency_eV": 2.85, "highest_plasma_frequency_eV": 3.3, "resistivity_times_mean_free_path_along_best_axis_1e-16_ohm_m2": 21.9, "resistivity_times_mean_free_path_along_worst_axis_1e-16_ohm_m2": 29.1}, "ground_state": {"method": "r²SCAN", "program": "dft", "energy_above_hull_meV_per_atom": 83, "magnetic_order": "antiferromagnetic"}, "notes_on_the_results": {"notes": ["The plasma frequency is 3.30 eV in the ab plane and 2.85 along c, with a root mean square of 3.15. On their own k-mesh, these sums have 0.46 states per eV and atom at the Fermi level.", "The resistivity times λ is 21.9 × 10⁻¹⁶ Ω m² in the ab plane and 29.1 along c, with a harmonic mean of 23.9."]}, "run_times": {"this_property": ["r²SCAN single point with band energies, 3 runs (10 atoms, 360 k-points, spin-polarised): from 11 s (bands at 45 k-points) to 30 s (bands at 320 k-points) on 16 vCPUs (AMD EPYC), summing to 59 s.", "BoltzTraP2, band interpolation and Boltzmann transport, 2 runs (10 atoms): 6 s (8 bands, 45 irreducible k-points) and 6 s (10 bands, 100 irreducible k-points) on 4 vCPUs (Intel Xeon).", "Together these used 17 vCPU-minutes."]}}